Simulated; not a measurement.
{"formula": "Mg2Ga4Al", "space_group": "I4/mmm", "property": "relaxed structure and formation energy", "method": {"name": "r²SCAN", "program": "dft", "known_error": "On alloys and other crystals with few anions or none in our tests, it missed measured formation enthalpies by 0.05 eV per atom and volumes by 1.5% on average. Its competing phases and elements may have used any of our builds. Put on one zero, their energies agreed within 0.13 meV per atom in nine of ten, but about one magnetic run in fifty ended in another state."}, "notes": ["A learned potential took the relaxation's first steps, and DFT finished it. No distortion of lower symmetry was looked for, except any that an order of spins or orbitals brings, so the crystal may be unstable against one.", "The hull is built from a list of measured and predicted phases of these elements, in the same method. Most of those were relaxed by a learned potential and then loosely by DFT, which in a few left the potential's cell as it was.", "The states at the Fermi level are averaged over about 0.1 eV.", "The formation energy is relative to hcp Mg, α-Ga and fcc Al.", "Our list of phases has no other structure of this formula, so none was compared."], "values": {"formation_energy_eV_per_atom": -0.108, "energy_above_hull_meV_per_atom": 19, "cohesive_energy_eV_per_atom": 2.73, "band_gap_eV": 0.0, "states_at_fermi_level_per_eV_per_atom": 0.24, "unenhanced_sommerfeld_coefficient_mJ_per_K2_per_mol_of_atoms": 0.56, "density_g_per_cm3": 4.5, "volume_Å3_per_atom": 18.7, "magnetic_order": "none", "dimensions_of_bonding": 3, "is_polar": false, "nearest_neighbours_Å": {"Ga–Ga": 2.58, "Ga–Al": 2.69, "Mg–Ga": 2.87}, "neighbours": {"Mg": "8 Ga (4 at 2.87 and 4 at 2.95 Å) and 2 Al at 2.88 Å", "Ga": "3 Ga (1 at 2.58 and 2 at 2.62 Å), 1 Al at 2.69 Å and 4 Mg (2 at 2.87 and 2 at 2.95 Å)", "Al": "4 Ga at 2.69 Å, 4 Mg at 2.88 Å and 1 Al at 2.93 Å"}, "shortest_distances_of_other_pairs_Å": {"Mg–Mg": 3.51}, "lowest_mixture_of_other_formulas": [{"formula": "MgGa2", "space_group": "P6_3/mmc", "share_of_atoms": 0.857, "formation_energy_eV_per_atom": -0.149, "structure_is_from": "the Materials Project"}, {"formula": "Al", "share_of_atoms": 0.143}], "energy_above_that_mixture_meV_per_atom": 19}, "structure": {"cell": {"a": 8.644, "c": 7.005}, "sites": [["Mg", "8h", 0.2033, 0.2033, 0], ["Ga", "16n", 0, 0.2993, 0.3161], ["Al", "4e", 0, 0, 0.2089]], "relaxed_in": "r²SCAN", "before_relaxation": {"source": "a calculated one, made by putting other elements into a structure from the Materials Project or the Crystallography Open Database and relaxing it with the learned potential PET-OMat", "space_group": "I4/mmm", "cell": {"a": 8.753, "c": 7.122}, "sites": [["Mg", "8h", 0.2052, 0.2052, 0], ["Ga", "16n", 0, 0.2966, 0.3148], ["Al", "4e", 0, 0, 0.2026]]}}, "notes_on_the_results": {"notes": ["No moments survive from a start with parallel spins.", "Its electrons could fill whole bands, but these overlap the next by at least 1.55 eV."]}, "run_times": {"relaxation_and_ground_state": ["The learned potential PET-MAD, first guess at the structure, which DFT may not use (14 atoms): 13 s on 4 vCPUs (Intel Xeon).", "r²SCAN single point, 4 runs (14 atoms): from 8 s (5×5×5 k-mesh, light settings) to 13 s (5×5×5 k-mesh, spin-polarised, light settings) on 4 vCPUs (AMD EPYC), summing to 45 s.", "r²SCAN relaxation (14 atoms, 192 k-points, 5 steps): 11 s on 16 vCPUs (AMD EPYC).", "r²SCAN single point with band energies (14 atoms, 192 k-points, bands at 84 k-points): 10 s on 16 vCPUs (AMD EPYC).", "Together these used 9.5 vCPU-minutes."]}}